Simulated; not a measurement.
{"formula": "Rb2KCeBr6", "space_group": "P2_1/c", "property": "orbital make-up of the electronic states", "method": {"name": "r²SCAN+U (U = 1 eV on Ce), with Löwdin's projections of the states", "program": "dft", "known_error": "We haven't tested it with a U on an f shell, and without a U another choice of orbitals often changes a share by 10 to 60% of itself, and typically moves a centre by 0.1 eV, or by 0.3 for an early metal's d and 0.7 for a metal's p."}, "notes": ["The DFT code projects the states on free atoms' orbitals, made orthogonal by Löwdin's method, and our own script averages over energy, so counts and shares are approximate.", "A shell's centre is the mean energy of the middle 80% of its filled states, over all its element's atoms, and its marks are the means around their 10% and 90% points. Its count includes its share of the bonds, so a formally empty shell has one too.", "Energies are from the valence-band top, and states are counted down to −12 eV, or −17 for Rb 4p, K 3p, Ce 5d and Br 4p. A shell may have gaps between its marks, so its centre is a mean and needn't be a level. Weight in a distant band can pull a mark far out, and the centre too.", "The U lowers the filled states of the shell that it acts on and raises the empty ones, so these figures depend on its size.", "The shares of the highest filled and the lowest empty state are means over any states that are degenerate with them. Those within 0.3 eV can differ, since a flatter band nearby can outweigh that state.", "The rest of the states lies in shells that aren't named, such as most elements' outer s, or in no orbital, as between the atoms. Most metals' empty p shells aren't projected on, so their neighbours' counts and shares take in part of that weight.", "The d shell of Ce is wide enough to take in part of the neighbours' states, so its weight in the filled states can be too high.", "These states are calculated without spin–orbit coupling, which would split Br 4p, Ce 4f and Rb 4p.", "The remaining notes are on the crystal's structure and ground state.", "In our tests on UO₂, CeO₂ and CeF₃, the gap in r²SCAN+U was about 1 to 3 eV too narrow (against the measured gaps in Chen and Kaltsoyannis, J. Phys. Chem. C 126, 11426, 2022; Lukens et al., Chemical Science, 2023; and Itoh et al., Journal of Luminescence, 2009).", "r²SCAN+U can choose the wrong magnetic order, or give one to a crystal that really has none."], "caution": "The crystal's structure or ground state is in some doubt; see the notes after the results.", "values": {"filled_shells": {"Rb 4p": {"electrons_per_atom": 6.0, "centre_eV": -10.41, "lower_mark_eV": -10.4, "upper_mark_eV": -10.4}, "K 3p": {"electrons_per_atom": 6.0, "centre_eV": -13.07, "lower_mark_eV": -13.3, "upper_mark_eV": -13.1}, "Ce 5d": {"electrons_per_atom": 1.6, "centre_eV": null, "lower_mark_eV": null, "upper_mark_eV": -2.4}, "Ce 4f": {"electrons_per_atom": 1.2, "centre_eV": -0.19, "lower_mark_eV": -1.9, "upper_mark_eV": 0.0}, "Br 4p": {"electrons_per_atom": 5.6, "centre_eV": -2.22, "lower_mark_eV": -3.0, "upper_mark_eV": -1.7}}, "shares_within_0.3_eV_of_the_valence_band_top_percent": {"Ce 4f": 100}, "shares_within_0.3_eV_of_the_conduction_band_bottom_percent": {"Ce 4f": 96, "Br 4p": 3, "the rest": 1}, "shares_of_the_highest_filled_state_percent": {"Ce 4f": 100}, "shares_of_the_lowest_empty_state_percent": {"Ce 4f": 96, "Br 4p": 2, "the rest": 1}, "other_spins_edge_below_the_valence_band_top_eV": 1.55, "other_spins_edge_above_the_conduction_band_bottom_eV": 0.86, "top_and_bottom_have_opposite_spins": false}, "structure": {"cell": {"a": 7.984, "b": 8.6, "c": 13.887, "beta": 123.78}, "sites": [["Rb", "4e", 0.2157, 0.0808, 0.7468], ["K", "2a", 0, 0, 0], ["Ce", "2d", 0.5, 0, 0.5], ["Br", "4e", 0.1482, 0.1811, 0.4456], ["Br", "4e", 0.2614, 0.7137, 0.4346], ["Br", "4e", 0.3833, 0.0437, 0.2622]], "relaxed_in": "r²SCAN+U (U = 1 eV on Ce)", "starting_structure": "a calculated one from the Alexandria database"}, "ground_state": {"method": "r²SCAN+U", "program": "dft", "energy_above_hull_meV_per_atom": 16, "magnetic_order": "ferromagnetic", "kind_of_order_is_decided_in_this_method": false}, "notes_on_the_results": {"notes": ["Part of Ce 5d lies far down, among the s bands, which pull its lower mark down to −14.1 eV, and can pull its centre too, which comes out at −3.85 eV, so neither is given as a value.", "The highest energy at which Rb 4p holds most of the states is −10.35 eV, and the next band begins 7.10 eV above that. The highest energy at which K 3p holds most of the states is −13.05 eV, and the next band begins 2.60 eV above that.", "The remaining notes are on the crystal's structure and ground state.", "The magnetic order is undecided, since the lowest states are too close to rank with confidence. The spins lie 8.0 Å or more apart and hardly couple, so they would be paramagnetic at all but the lowest temperatures.", "The electrons with a U may settle in several states, and this is the lowest that a search found in this cell."]}, "run_times": {"this_property": ["r²SCAN+U single point with density of states (20 atoms, 36 k-points, 245-point k-mesh for the density of states, spin-polarised): 2.4 min on 16 vCPUs (Intel Xeon)."]}}